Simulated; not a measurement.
{"formula": "Cs3Ca2H7", "space_group": "Cmmm", "property": "refractive index and optical absorption", "method": {"name": "r²SCAN+rVV10 by independent particles, moved to HSE06's gap, without excitons, local fields, phonons or spin–orbit coupling", "program": "dft", "known_error": "In our tests on 54 crystals with direct gaps over 1.2 eV, it missed the refractive index measured below the gap by 3% on average, while Abbe numbers were about a quarter too high, and absorption near the edge was often only half the measured."}, "notes": ["Local fields would lower the index and the absorption most for light polarised perpendicular to its layers. In our tests on four layered semiconductors, that index less the one within the layers was 0.2 to 0.6 too high, so a large birefringence may be half the real one, and a small one many times too small or of the wrong sign.", "The onsets share the error of HSE06's gap. In our tests on 150 semiconductors to which it gave 1 to 4 eV, HSE06 missed the measured gap by 0.3 eV on average, and was up to about 1 eV too narrow in ionic ones.", "Coordinates of k are in the reciprocal axes of the conventional cell.", "The remaining notes are on the crystal's structure and ground state.", "The gap in r²SCAN+rVV10 is typically 20 to 30% too narrow, by our tests."], "caution": "The crystal's structure or ground state is in some doubt; see the notes after the results.", "values": {"refractive_index_at_long_wavelengths": 1.76, "electronic_permittivity": 3.09, "refractive_index_at_589_nm": 1.81, "refractive_index_at_589_nm_by_polarisation": {"along a": 1.81, "along b": 1.8, "along c": 1.81}, "birefringence_at_long_wavelengths": 0.007, "birefringence_at_589_nm": 0.011, "abbe_number": 21, "onset_of_direct_absorption_at_1_per_μm_eV": 3.9, "onset_above_band_gap_eV": 0.12, "onset_of_direct_absorption_at_10_per_μm_eV": 4.71, "direct_absorption_at_589_nm_per_μm": 0, "efficiency_of_an_ideal_solar_cell_0.5_μm_thick_by_direct_absorption_percent": 0.1}, "structure": {"cell": {"a": 4.62, "b": 24.428, "c": 4.471}, "sites": [["Cs", "2a", 0, 0, 0], ["Cs", "4i", 0, 0.1868, 0], ["Ca", "4j", 0, 0.4056, 0.5], ["H", "2c", 0.5, 0, 0.5], ["H", "4i", 0, 0.4054, 0], ["H", "4j", 0, 0.0944, 0.5], ["H", "4j", 0, 0.3119, 0.5]], "relaxed_in": "r²SCAN+rVV10", "starting_structure": "a calculated one from the Alexandria database"}, "ground_state": {"method": "r²SCAN+rVV10", "program": "dft", "energy_above_hull_meV_per_atom": 16, "magnetic_order": "none"}, "notes_on_the_results": {"notes": ["Every transition is moved up by 0.67 eV, which makes the least direct gap 3.88 eV, as in HSE06. The band gap in HSE06 is 3.78 eV, and without phonons nothing is absorbed between the two.", "The transition across r²SCAN+rVV10's least direct gap, at the zone-boundary point k = (0, 1, 0.5), is allowed: its Kane energy 2|p|²/m is 1.19 eV, as a mean over polarisations (0.00 along a, 0.00 along b and 3.6 along c).", "Some polarisation reaches 1 per μm at 3.88 eV, and at 4.22 eV all of them do, a spread of 0.33 eV. By axis, it is first reached at 4.07 eV along a, 4.22 eV along b and 3.88 eV along c.", "Up to 11 eV, the mean ε₂, smoothed by 0.1 eV, has peaks of 3.8 at 6.4 eV, 4.2 at 8.0 eV and 1.4 at 10.2 eV.", "The remaining notes are on the crystal's structure and ground state.", "Another structure of this formula, one from Alexandria in space group I4/mmm, lies 15 meV per atom below the crystal."]}, "run_times": {"this_property": ["HSE06 single point with band energies (12 atoms, 32 k-points, bands at 5 k-points): 17 s on 16 vCPUs (Intel Xeon).", "r²SCAN+rVV10 single point with independent-particle optics (12 atoms, 80 k-points, 40-point k-mesh for the optics, 86 bands, k·p interpolation between the k-points): 43 s on 4 vCPUs (Intel Xeon).", "r²SCAN+rVV10 single point with independent-particle optics (12 atoms, 80 k-points, 1 k-point for the optics, 33 empty bands): 23 s on 4 vCPUs (Intel Xeon).", "Together these used 8.9 vCPU-minutes."]}}